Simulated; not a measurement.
{"formula": "Sr3IrO6", "space_group": "R-3", "property": "Bader charges", "method": {"name": "r²SCAN, with Bader's analysis of the density", "program": "our DFT code", "known_error": "In our tests on over 100 crystals, our DFT code's and VASP's mean charges of an element differed by 0.01 e in the median, and by about 0.3 e at most, in perchlorates, where our DFT code's match a calculation with all the electrons."}, "notes": ["A Bader charge is not an oxidation state: in a salt it's usually smaller, and in an alloy it also counts how the atoms share the space.", "Our own script averages the atoms' charges, and gives any maximum of the density on a bond between two like atoms of a non-metal or metalloid to those atoms.", "The values leave out spin–orbit coupling.", "The remaining notes are on the crystal's structure and ground state.", "With spin–orbit coupling a gap in r²SCAN is usually too narrow, so it needn't be nearer the real one than the gap without.", "The magnetic orders were compared without spin–orbit coupling, which is strong on Ir, and can change which is lowest.", "r²SCAN can choose the wrong magnetic order, or give one to a crystal that really has none."], "caution": "The crystal's structure or ground state is in some doubt; see the notes after the results.", "values": {"mean_charges_e": {"Sr": 1.61, "Ir": 2.28, "O": -1.19}, "mean_basin_volumes_Å3": {"Sr": 17.5, "Ir": 10.8, "O": 16.0}}, "structure": {"cell": {"a": 9.841, "c": 11.389}, "sites": [["Sr", "18f", 0.0409, 0.27, 0.2039], ["Ir", "3a", 0, 0, 0], ["Ir", "3b", 0, 0, 0.5], ["O", "18f", 0.0261, 0.1724, 0.9014], ["O", "18f", 0.0255, 0.1768, 0.4059]], "relaxed_in": "r²SCAN", "starting_structure": "a calculated one from the Alexandria database"}, "ground_state": {"method": "r²SCAN", "program": "our DFT code", "energy_above_hull_meV_per_atom": 38, "magnetic_order": "ferrimagnetic"}, "notes_on_the_results": {"notes": ["The remaining notes are on the crystal's structure and ground state.", "The crystal lies 38 meV per atom above another structure of this formula, one built by analogy with a form of Sr₃WO₆, in space group P1.", "Its opposed Ir moments are equal, as in an antiferromagnet, and it counts as ferrimagnetic only because no symmetry relates their sites.", "Without a U, the gap in r²SCAN of a compound with moments on an open d shell can be several times too narrow."]}, "run_times": {"this_property": ["Our DFT code, r²SCAN single point with Bader charges (20 atoms, 128 k-points, spin-polarised): 24 s on 16 vCPUs (AMD EPYC)."]}}